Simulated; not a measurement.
{"formula": "CaPtZn", "space_group": "Pnma", "property": "Bader charges", "method": {"name": "r²SCAN, with Bader's analysis of the density", "program": "our DFT code", "known_error": "In our tests on over 100 crystals, our DFT code's and VASP's mean charges of an element differed by 0.01 e in the median, and by about 0.3 e at most, in perchlorates, where our DFT code's match a calculation with all the electrons."}, "notes": ["A Bader charge is not an oxidation state: in a salt it's usually smaller, and in an alloy it also counts how the atoms share the space.", "Our own script averages the atoms' charges, and gives any maximum of the density on a bond between two like atoms of a non-metal or metalloid to those atoms.", "Electrons between the atoms, as in an electride, count as an atom's unless the density has a maximum there.", "The values leave out spin–orbit coupling."], "values": {"mean_charges_e": {"Ca": 1.39, "Pt": -1.54, "Zn": 0.15}, "mean_basin_volumes_Å3": {"Ca": 13.3, "Pt": 29.6, "Zn": 16.0}}, "structure": {"cell": {"a": 7.079, "b": 4.348, "c": 7.656}, "sites": [["Ca", "4c", 0.0118, 0.25, 0.191], ["Pt", "4c", 0.2881, 0.25, 0.8967], ["Zn", "4c", 0.1625, 0.25, 0.5772]], "relaxed_in": "r²SCAN", "starting_structure": "a calculated one from the Open Quantum Materials Database"}, "ground_state": {"method": "r²SCAN", "program": "our DFT code", "energy_above_hull_meV_per_atom": 0, "magnetic_order": "none"}, "run_times": {"this_property": ["Our DFT code, r²SCAN single point with Bader charges (12 atoms, 400 k-points): 13 s on 16 vCPUs (AMD EPYC)."]}}